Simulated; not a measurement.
{"formula": "ZrGeTe4", "space_group": "Cmc2_1", "property": "doping limits", "method": {"name": "r²SCAN+rVV10 supercells of the charged native defects, at one k-point, corrected for their size, and set against HSE06's band edges", "program": "VASP 6.6.1, with our DFT code for the band edges and the permittivity, and pydefect 0.10.1 for the correction", "known_error": "Where two crystals' limits differed by 0.75 eV or more, the one with the lower value had reached the higher measured carrier density in 26 of 26 p-type pairs, mostly against three oxides, and 36 of 47 n-type ones, and in wide gaps the limits can be too hopeful by 0.7 eV or more."}, "notes": ["A limit is the Fermi level at which the first of these native defects costs nothing, and says nothing of whether a dopant dissolves or is shallow."], "caution": "The crystal's structure or ground state is in some doubt; see the notes after the results.", "values": {"host_band_gap_eV": 0.75, "p_type_limit_above_valence_band_eV": -0.62, "n_type_limit_below_conduction_band_eV": -0.31, "growth_for_these_limits": "the best for each doping"}, "structure": {"cell": {"a": 4.007, "b": 16.194, "c": 11.078}, "sites": [["Zr", "4a", 0, 0.1529, 0], ["Ge", "4a", 0, 0.2716, 0.1911], ["Te", "4a", 0, 0.1208, 0.7264], ["Te", "4a", 0, 0.2217, 0.4233], ["Te", "4a", 0, 0.3994, 0.6859], ["Te", "4a", 0, 0.4815, 0.4698]], "relaxed_in": "r²SCAN+rVV10", "starting_structure": "a measured one from the Crystallography Open Database"}, "ground_state": {"method": "r²SCAN+rVV10", "program": "our DFT code", "energy_above_hull_meV_per_atom": 0, "magnetic_order": "none"}, "notes_on_the_results": {"notes": ["The limits are from vacancies of Zr, Ge and Te; the vacancy of a whole Te₂ group; interstitial Zr, Ge and Te; the antisites Zr on Ge, Zr on Te, Ge on Zr, Ge on Te, Te on Zr and Te on Ge. Of the sites of Te, only three were calculated. Net charges are in brackets, with any spin. The elements' usual charges are no guide here, so each is taken with its electrons paired at growing charges of both signs, up to one that is too great for it, and beyond 4 only as far as its ions' full charges lead. Unpaired electrons are tried where one of those states has a level for them. A listed state needn't be the defect's stable one anywhere in the gap, and at a high charge may include carriers that the host traps beside it. A defect that rebuilds its bonds in a way that wasn't calculated may cost less, which would make a limit too hopeful. No group was calculated as an interstitial. The supercell has 48 atoms, and its images lie 10.1 Å apart. There, at one mean-value k-point, away from Γ, VASP relaxed 238 defect structures with PBEsol, and then, with r²SCAN+rVV10, each defect's best at each charge that it held. A relaxation stops, often at its first step in the second functional, once it is predicted to gain under 4 meV more in the first or 8 meV in the second, and that gain is counted. One that runs out of steps may have up to 50 meV left. The size correction (after Kumagai and Oba) uses a static permittivity of 11 to 21 by axis.", "Aligned by the mean electrostatic potential, HSE06's valence-band top lies 0.15 eV below r²SCAN+rVV10's, and its conduction-band bottom 0.15 eV above r²SCAN+rVV10's, whose gap is 0.45 eV with the supercell's settings. These values leave out spin–orbit coupling, which narrows the ground state's gap by 0.09 eV. The chemical potentials are bounded by the crystal's competing phases, calculated in our DFT code with r²SCAN+rVV10 at 0 K. Any lower form of its own formula is ignored.", "p-type limit: −0.62 eV, counted from the valence-band top into the gap, and so inside the band. Only with the Fermi level there would Te on Ge (2+) cost nothing. This is in the growth that favours p-type doping most, with chemical potentials, counted from the elements at 0 K, of −2.73 eV for Zr, 0.00 eV for Ge and −0.22 eV for Te, in equilibrium with elemental Ge and solid ZrTe₂ from the Materials Project.", "In that growth, with the Fermi level at the valence-band top, the formation energies, in the order in which the donors would pin it, are 1.23 eV for Te on Ge (2+), 2.64 eV for interstitial Zr (4+), 2.72 eV for Zr on Te (4+), 1.40 eV for interstitial Ge (2+), 2.32 eV for interstitial Zr (3+, spin 1/2), 2.37 eV for Zr on Te (3+, spin 1/2), 1.65 eV for the Ge vacancy (2+), 3.56 eV for Ge on Te (4+), 3.65 eV for Zr on Ge (4+), 1.85 eV for the Te vacancy (2+), 1.88 eV for Zr on Ge (2+), 3.94 eV for interstitial Ge (4+), 1.97 eV for Ge on Te (2+), 2.05 eV for interstitial Zr (2+), 3.18 eV for interstitial Ge (3+, spin 1/2), 3.27 eV for Ge on Te (3+, spin 1/2), 3.33 eV for Zr on Ge (3+, spin 1/2), 2.36 eV for the Te₂ vacancy (2+), 2.49 eV for Zr on Te (2+, spin 1), 1.33 eV for Te on Ge (+, spin 1/2), 3.02 eV for interstitial Te (2+), 1.55 eV for interstitial Ge (+, spin 1/2), 1.57 eV for the Ge vacancy (+, spin 1/2), 1.58 eV for Zr on Ge (+, spin 1/2), 1.62 eV for Ge on Te (+, spin 1/2), 1.90 eV for the Te vacancy (+, spin 1/2), 2.46 eV for interstitial Zr (+, spin 1/2) and 2.57 eV for Zr on Te (+, spin 1/2). Where a defect costs more at a greater charge, by these energies it never takes that charge with the Fermi level in the gap. Te on Ge (2+) has 3 Te at 2.82 to 2.85 Å and 1 Zr at 3.00 Å, where Ge had 3 Te at 2.69 Å and 1 Zr at 2.86 Å.", "n-type limit: −0.31 eV, counted from the conduction-band bottom into the gap, and so inside the band. Only with the Fermi level there would Ge on Zr (2−) and Te on Ge (4−) cost nothing. This is in the growth that favours n-type doping most, with chemical potentials, counted from the elements at 0 K, of −2.86 eV for Zr, −0.13 eV for Ge and −0.16 eV for Te, in equilibrium with solid ZrTe₂ from the Materials Project.", "In that growth, with the Fermi level at the conduction-band bottom, the formation energies, in the order in which the acceptors would pin it, are 0.63 eV for Ge on Zr (2−), 1.25 eV for Te on Ge (4−), 2.09 eV for Te on Ge (6−), 0.74 eV for Te on Ge (2−), 1.61 eV for the Zr vacancy (4−), 3.00 eV for Te on Ge (7−, spin 1/2), 0.88 eV for the Ge vacancy (2−), 1.49 eV for the Zr vacancy (3−, spin 1/2), 1.57 eV for the Te vacancy (3−, spin 1/2), 3.74 eV for Te on Zr (7−, spin 1/2), 2.17 eV for the Te vacancy (4−), 3.33 eV for Te on Zr (6−), 2.91 eV for Zr on Ge (5−, spin 1/2), 2.50 eV for Ge on Te (4−), 2.54 eV for Te on Zr (4−), 1.94 eV for Ge on Te (3−, spin 1/2), 2.61 eV for interstitial Ge (4−), 2.77 eV for Zr on Ge (4−), 2.17 eV for Te on Zr (3−, spin 1/2), 1.47 eV for Ge on Te (2−), 3.71 eV for Zr on Te (5−, spin 1/2), 3.16 eV for Zr on Te (4−), 1.58 eV for the Zr vacancy (2−, spin 1), 3.21 eV for interstitial Zr (4−), 2.45 eV for interstitial Ge (3−, spin 1/2), 3.27 eV for interstitial Te (4−), 2.54 eV for Zr on Ge (3−, spin 1/2), 2.70 eV for interstitial Zr (3−, spin 1/2), 1.90 eV for interstitial Ge (2−), 1.93 eV for Te on Zr (2−), 1.05 eV for Te on Ge (−, spin 1/2), 1.08 eV for Ge on Zr (−, spin 1/2), 3.29 eV for Zr on Te (3−, spin 1/2), 2.21 eV for the Te vacancy (2−), 2.39 eV for interstitial Zr (2−), 2.46 eV for Zr on Ge (2−), 2.52 eV for interstitial Te (2−), 4.11 eV for the Te₂ vacancy (3−, spin 1/2), 3.43 eV for Zr on Te (2−, spin 1), 1.79 eV for Ge on Te (−, spin 1/2), 3.76 eV for the Te₂ vacancy (2−, spin 1), 2.06 eV for the Zr vacancy (−, spin 1/2), 2.20 eV for Zr on Ge (−, spin 1/2), 2.43 eV for interstitial Zr (−, spin 1/2), 3.37 eV for Zr on Te (−, spin 1/2) and 3.63 eV for the Te₂ vacancy (−, spin 1/2). Where a defect costs more at a greater charge, by these energies it never takes that charge with the Fermi level in the gap. Ge on Zr (2−) has 5 Te at 2.76 to 2.91 Å and 1 Ge at 3.06 Å, where Zr had 1 Ge at 2.86 Å and 7 Te at 2.98 to 3.07 Å (of which 2 Te are now 3.64 to 3.67 Å away), and lies 0.6 Å off the site.", "The Zr vacancy (2+), the Zr vacancy (+), the Ge vacancy (4+), the Ge vacancy (3+), the Te vacancy (4+), the Te vacancy (3+), the Te₂ vacancy (4+), the Te₂ vacancy (3+), interstitial Te (4+), interstitial Te (+), interstitial Te (3+), Zr on Te (6+), Zr on Te (5+), Ge on Zr (2+), Ge on Zr (+), Ge on Te (6+), Ge on Te (5+), Te on Zr (2+), Te on Zr (+), Te on Ge (4+) and Te on Ge (3+) are left out, since each doesn't hold that charge here, and takes electrons from the valence band or from distant atoms. The Ge vacancy (4−), the Ge vacancy (3−), the Te vacancy (−), the Te₂ vacancy (4−), interstitial Te (−), Ge on Zr (4−), Ge on Zr (3−) and Te on Zr (5−) are left out, since each doesn't hold that charge here, and gives electrons to the conduction band or to distant atoms. Whether a defect holds a charge was tested only in PBEsol or r²SCAN, so a state that is left out might be held with the Fermi level between r²SCAN's band edge and HSE06's. Both limits lie beyond r²SCAN's own band edges, so such a state could pin the Fermi level sooner. A hole or an electron in a wide orbital that is made of a band's own states is taken to move with that band's edge from r²SCAN to HSE06. The formation energies above include that change, which is 0.15 eV for the Ge vacancy (+, spin 1/2), 0.15 eV for interstitial Zr (+, spin 1/2), 0.30 eV for interstitial Ge (4+), 0.15 eV for interstitial Ge (3+, spin 1/2), 0.30 eV for interstitial Te (2+), 0.15 eV for Zr on Ge (3+, spin 1/2), 0.30 eV for Ge on Te (2+), 0.15 eV for Ge on Te (+, spin 1/2), 0.15 eV for the Zr vacancy (−, spin 1/2), 0.29 eV for the Te vacancy (2−), 0.58 eV for the Te vacancy (4−), 0.44 eV for the Te vacancy (3−, spin 1/2), 0.15 eV for the Te₂ vacancy (2−, spin 1), 0.15 eV for the Te₂ vacancy (−, spin 1/2), 0.29 eV for the Te₂ vacancy (3−, spin 1/2), 0.29 eV for interstitial Zr (4−), 0.15 eV for interstitial Zr (3−, spin 1/2), 0.15 eV for interstitial Ge (3−, spin 1/2), 0.29 eV for interstitial Te (2−), 0.29 eV for interstitial Te (4−), 0.29 eV for Zr on Ge (2−), 0.29 eV for Zr on Ge (4−), 0.15 eV for Zr on Ge (−, spin 1/2), 0.29 eV for Zr on Ge (3−, spin 1/2), 0.15 eV for Zr on Ge (5−, spin 1/2), 0.15 eV for Zr on Te (2−, spin 1), 0.15 eV for Zr on Te (−, spin 1/2), 0.15 eV for Ge on Zr (−, spin 1/2), 0.29 eV for Ge on Te (4−), 0.15 eV for Ge on Te (3−, spin 1/2), 0.29 eV for Te on Zr (2−), 0.29 eV for Te on Zr (4−), 0.29 eV for Te on Zr (6−), 0.29 eV for Te on Zr (3−, spin 1/2), 0.15 eV for Te on Zr (7−, spin 1/2) and 0.15 eV for Te on Ge (7−, spin 1/2).", "The remaining notes are on the crystal's structure and ground state.", "In r²SCAN+rVV10, a gap as narrow as this crystal's is often half the real one, or less."]}, "run_times": {"this_property": ["Our DFT code, r²SCAN single point, 2 runs (12 atoms): 9 s (24 k-points) and 18 s (120 k-points) on 4 vCPUs (AMD EPYC).", "Our DFT code, r²SCAN single point with band energies (12 atoms, 81 k-points, bands at 100 k-points): 24 s on 16 vCPUs (AMD EPYC).", "Our DFT code, r²SCAN single point with band energies (12 atoms, 81 k-points, bands at 18 k-points): 30 s on 4 vCPUs (AMD EPYC).", "Our DFT code, HSE06 single point with band energies (12 atoms, 81 k-points, bands at 4 k-points): 2.9 min on 32 vCPUs (AMD EPYC).", "Our DFT code, r²SCAN single point with band energies (12 atoms, 81 k-points, bands at 4 k-points): 23 s on 4 vCPUs (AMD EPYC).", "Our DFT code, r²SCAN DFPT Γ-point phonons, permittivity and Born charges with their ground state (12 atoms, 120 k-points, further k-points of its own for the field's response): 3.2 min on 16 vCPUs (AMD EPYC).", "pydefect, finite-size charge corrections, 324 runs: 2 to 3 s each on 4 vCPUs (AMD EPYC), summing to 12 min.", "Its runs, timed or not, include those on the perfect crystal, and any on an element, but not those behind its hull of competing phases."]}}